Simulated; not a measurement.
{"formula": "La2NiMnO6", "space_group": "P2_1/c", "property": "a calculation that gave no result", "of": {"calculation": "magnetocrystalline anisotropy", "settings": {"functional": "r2SCAN", "self-consistent": false}}, "method": {"name": "magnetocrystalline anisotropy, for the crystal as relaxed in r²SCAN+U (U = 2.4 eV on Ni and 1.7 eV on Mn)", "program": "dft"}, "notes": ["The remaining notes are on the crystal's structure and ground state.", "In our tests on oxides, the gap in r²SCAN with a U missed measured ones by 0.5 eV on average, and was about as often too wide as too narrow.", "r²SCAN+U can choose the wrong magnetic order, or give one to a crystal that really has none."], "structure": {"cell": {"a": 5.51, "b": 5.472, "c": 9.492, "beta": 125.33}, "sites": [["La", "4e", 0.2546, 0.0223, 0.7498], ["Ni", "2a", 0, 0, 0], ["Mn", "2d", 0.5, 0, 0.5], ["O", "4e", 0.1911, 0.0081, 0.2585], ["O", "4e", 0.2708, 0.7181, 0.036], ["O", "4e", 0.3199, 0.2324, 0.0362]], "relaxed_in": "r²SCAN+U (U = 2.4 eV on Ni and 1.7 eV on Mn)", "starting_structure": "a calculated one from the Materials Project"}, "ground_state": {"method": "r²SCAN+U", "program": "dft", "energy_above_hull_meV_per_atom": 0, "magnetic_order": "ferromagnetic"}, "notes_on_the_results": {"notes": ["The anisotropy is not settled, since the spins' response to spin–orbit coupling comes out unstable. An unstable response may be the method's fault, or the calculated collinear order may be no minimum."]}, "run_times": {"this_calculation": ["r²SCAN single point with force-theorem magnetic anisotropy, stopped by an error, 3 runs (20 atoms, 48 k-points, spin-polarised): 31 to 62 s each on 16 vCPUs (AMD EPYC), summing to 2.1 min."]}}